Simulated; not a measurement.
{"formula": "Rh2Ir3", "space_group": "I4/mmm", "property": "electric field gradients and quadrupole couplings", "method": {"name": "r²SCAN", "program": "dft", "known_error": "These runs use's own PAW data, which differ from the ground state's."}, "notes": ["The gradients are for atoms at rest. Vzz is the tensor's principal value of largest size. A coupling is the size of eQVzz/h, for the isotope's tabulated quadrupole moment Q (Stone, IAEA, INDC(NDS)-0833, 2021). A site's number counts its element's sites in the structure's order.", "Spin–orbit coupling is left out, which can move the gradients at and beside Ir. In our tests it moved some heavy elements' by next to nothing, and Bi's in Bi₂Se₃ by over half."], "caution": "Some of these results are doubtful; see the notes after them.", "values": {"sites": {"Rh": {"Vzz_1e21_V_per_m2": -0.51, "asymmetry": 0.0}, "Ir1": {"Vzz_1e21_V_per_m2": 1.99, "asymmetry": 0.0, "Vzz_axis": "along c", "isotope": "191Ir", "quadrupole_coupling_size_MHz": 39.3, "highest_NQR_line_MHz": 19.7}, "Ir2": {"Vzz_1e21_V_per_m2": 0.59, "asymmetry": 0.0, "Vzz_axis": "along c", "isotope": "191Ir", "quadrupole_coupling_size_MHz": 11.7, "highest_NQR_line_MHz": 5.83}}}, "structure": {"cell": {"a": 2.704, "c": 19.151}, "sites": [["Rh", "4e", 0, 0, 0.4005], ["Ir", "2a", 0, 0, 0], ["Ir", "4e", 0, 0, 0.2007]], "relaxed_in": "r²SCAN", "starting_structure": "a calculated one from the Alexandria database"}, "ground_state": {"method": "r²SCAN", "program": "dft", "energy_above_hull_meV_per_atom": 11, "magnetic_order": "none"}, "notes_on_the_results": {"notes": ["At Ir2, a coarser mesh of k-points changes the gradient by 12%.", "By Löwdin's projections in the DFT code, Ir1's d orbitals hold 7.84 electrons, and dxy + dx²−y² − (dxz + dyz)/2 − dz² is −0.02, with z along the axis of Vzz; Ir2's d orbitals hold 7.84 electrons, and dxy + dx²−y² − (dxz + dyz)/2 − dz² is −0.01, with z along the axis of Vzz. These counts move charge from anions to cations, so they compare only between sites with like neighbours, and to about 0.03 electron. A positive imbalance makes Vzz more positive, but uneven p orbitals, which aren't counted, often outweigh it.", "The gradient at Ir1 and Ir2 is less sure than the known error says.", "At Rh, a coarser mesh of k-points may change the gradient by up to a quarter, or by 0.04 × 10²¹ V/m² where it is small."]}, "run_times": {"this_property": ["r²SCAN single point with electric field gradients (5 atoms, 5,400 k-points): 23 s on 4 vCPUs (Intel Xeon).", "r²SCAN single point with electric field gradients on a coarser k-mesh as a check (5 atoms, 3,125 k-points): 14 s on 4 vCPUs (Intel Xeon).", "r²SCAN single point (5 atoms, 1,323 k-points): 13 s on 4 vCPUs (AMD EPYC).", "Together these used 3.3 vCPU-minutes."]}}